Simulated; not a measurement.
{"formula": "Y2Au3Ga5", "space_group": "Cmc2_1", "property": "relaxed structure and formation energy", "method": {"name": "r²SCAN", "program": "our DFT code", "known_error": "On alloys and other crystals with few anions or none in our tests, it missed measured formation enthalpies by 0.05 eV per atom and volumes by 1.5% on average. Its competing phases and elements may have used any of our builds. Put on one zero, their energies agreed within 0.13 meV per atom in nine of ten, but about one magnetic run in fifty ended in another state."}, "notes": ["A learned potential took the relaxation's first steps, and DFT finished it. No distortion of lower symmetry was looked for, except any that an order of spins or orbitals brings, so the crystal may be unstable against one.", "The values with spin–orbit coupling rest on a further run, with no atom moved. All the others leave it out. In our tests on six compounds, our DFT code and VASP differed by 0.01 eV per atom on average in the coupling's effect on the formation energy.", "The hull is built from a list of measured and predicted phases of these elements, in the same method. Most of those were relaxed by a learned potential and then loosely by DFT, which in a few left the potential's cell as it was.", "In our tests the cohesive energies of 22 transition metals missed by 0.4 eV per atom on average, and a compound carries its elements' errors in proportion.", "The states at the Fermi level are averaged over about 0.1 eV.", "A label such as Y1 counts that element's sites, in the structure's order.", "The formation energy is relative to hcp Y (ferromagnetic in r²SCAN, unlike the real metal; the moments lower that metal by about 40 meV per Y atom), fcc Au and α-Ga."], "structure": {"cell": {"a": 4.358, "b": 24.88, "c": 6.997}, "sites": [["Y", "4a", 0, 0.0173, 0], ["Y", "4a", 0, 0.3251, 0.0084], ["Au", "4a", 0, 0.1073, 0.7298], ["Au", "4a", 0, 0.2779, 0.5185], ["Au", "4a", 0, 0.4476, 0.785], ["Ga", "4a", 0, 0.1043, 0.3437], ["Ga", "4a", 0, 0.2065, 0.2225], ["Ga", "4a", 0, 0.2076, 0.8124], ["Ga", "4a", 0, 0.3826, 0.4815], ["Ga", "4a", 0, 0.4499, 0.1746]], "relaxed_in": "r²SCAN", "before_relaxation": {"source": "a calculated one from the Alexandria database", "space_group": "Cmc2_1", "cell": {"a": 4.423, "b": 25.091, "c": 7.044}, "sites": [["Y", "4a", 0, 0.0168, 0], ["Y", "4a", 0, 0.3255, 0.0097], ["Au", "4a", 0, 0.1068, 0.7265], ["Au", "4a", 0, 0.2768, 0.5184], ["Au", "4a", 0, 0.448, 0.7872], ["Ga", "4a", 0, 0.1044, 0.3376], ["Ga", "4a", 0, 0.206, 0.2214], ["Ga", "4a", 0, 0.207, 0.8129], ["Ga", "4a", 0, 0.3822, 0.4853], ["Ga", "4a", 0, 0.4501, 0.1767]]}}, "values": {"formation_energy_eV_per_atom": -0.655, "energy_above_hull_meV_per_atom": 0, "cohesive_energy_eV_per_atom": 3.93, "band_gap_eV": 0.0, "states_at_fermi_level_per_eV_per_atom": 0.29, "unenhanced_sommerfeld_coefficient_mJ_per_K2_per_mol_of_atoms": 0.69, "density_g_per_cm3": 9.78, "volume_Å3_per_atom": 18.97, "magnetic_order": "none", "formation_energy_with_spin_orbit_eV_per_atom": -0.681, "band_gap_with_spin_orbit_eV": 0.0, "states_at_fermi_level_with_spin_orbit_per_eV_per_atom": 0.3, "dimensions_of_bonding": 3, "is_polar": true, "nearest_neighbours_Å": {"Au–Ga": 2.56, "Y–Au": 2.93, "Y–Ga": 3.01}, "neighbours": {"Y1": "6 Au at 2.93 to 3.49 Å, 8 Ga at 3.01 to 3.31 Å and 2 Y at 3.60 Å", "Y2": "10 Ga at 3.03 to 3.61 Å and 6 Au at 3.16 to 3.62 Å", "Au1": "6 Ga at 2.56 to 2.81 Å and 3 Y (1 at 2.93 and 2 at 3.16 Å)", "Au2": "7 Ga at 2.62 to 2.73 Å and 2 Y at 3.36 Å", "Au3": "5 Ga at 2.57 to 2.73 Å and 5 Y (2 at 3.08, 2 at 3.16 and 1 at 3.43 Å)", "Ga1": "3 Au (2 at 2.57 and 1 at 2.70 Å), 1 Ga at 2.68 Å and 4 Y (2 at 3.03, 1 at 3.22 and 1 at 3.24 Å)", "Ga2": "3 Au (2 at 2.63 and 1 at 2.73 Å), 4 Ga (1 at 2.68, 1 at 2.87 and 2 at 3.12 Å) and 3 Y (2 at 3.06 and 1 at 3.31 Å)", "Ga3": "4 Au (1 at 2.56, 2 at 2.64 and 1 at 2.70 Å), 3 Ga (1 at 2.87 and 2 at 3.12 Å) and 3 Y (2 at 3.15 and 1 at 3.23 Å)", "Ga4": "4 Au (1 at 2.62, 1 at 2.67 and 2 at 2.81 Å), 1 Ga at 2.72 Å and 3 Y (2 at 3.31 and 1 at 3.61 Å) [6 more Ga at 3.34 to 3.54 Å]", "Ga5": "4 Au (2 at 2.63, 1 at 2.66 and 1 at 2.73 Å), 1 Ga at 2.72 Å and 5 Y (2 at 3.01, 2 at 3.26 and 1 at 3.32 Å)"}, "lowest_mixture_of_other_formulas": [{"formula": "Y3Au4Ga7", "space_group": "C2/m", "share_of_atoms": 0.84, "formation_energy_eV_per_atom": -0.675, "structure_is_from": "Alexandria"}, {"formula": "YAu2Ga2", "space_group": "P4/nmm", "share_of_atoms": 0.1, "formation_energy_eV_per_atom": -0.667, "structure_is_from": "OQMD"}, {"formula": "AuGa2", "space_group": "Fm-3m", "share_of_atoms": 0.06, "formation_energy_eV_per_atom": -0.225, "structure_is_from": "the Materials Project"}], "energy_above_that_mixture_meV_per_atom": -8}, "notes_on_the_results": {"notes": ["Another structure of this formula, one from OQMD in space group Ibam, lies 2 meV per atom below the crystal, which counts as a tie, and its volume is about 2% larger.", "The relaxed crystal is itself among the listed phases, one from Alexandria.", "No lower state came from starting with parallel or opposed spins."]}, "run_times": {"relaxation_and_ground_state": ["The learned potential PET-MAD, first guess at the structure, which DFT may not use (20 atoms): 10 s on 4 vCPUs (Intel Xeon).", "Our DFT code, r²SCAN single point, 2 runs (20 atoms): 33 s (120 k-points, light settings) and 41 s (36 k-points, spin-polarised) on 4 vCPUs (AMD EPYC).", "Our DFT code, r²SCAN single point, 11 runs: from 11 s (20 atoms, 135 k-points, light settings) to 2.1 min (40 atoms, 96 k-points, spin-polarised, light settings) on 16 vCPUs, summing to 6.7 min.", "Our DFT code, r²SCAN relaxation, 2 runs (20 atoms): 34 s (120 k-points, 7 steps) and 37 s (288 k-points, 4 steps) on 16 vCPUs (AMD EPYC).", "Our DFT code, r²SCAN single point with band energies (20 atoms, 120 k-points, bands at 123 k-points): 52 s on 16 vCPUs (AMD EPYC).", "Our DFT code, r²SCAN single point with density of states (20 atoms, 100 k-points, 800-point k-mesh for the density of states): 33 s on 16 vCPUs (AMD EPYC).", "Our DFT code, r²SCAN+SOC single point with density of states (20 atoms, 100 k-points, 800-point k-mesh for the density of states): 1.7 min on 16 vCPUs (AMD EPYC).", "Together these used 3.0 vCPU-hours."]}}